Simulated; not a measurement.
{"formula": "Rh2IrGe4", "space_group": "C2/m", "property": "relaxed structure and formation energy", "method": {"name": "r²SCAN", "program": "dft", "known_error": "On alloys and other crystals with few anions or none in our tests, it missed measured formation enthalpies by 0.05 eV per atom and volumes by 1.5% on average. Its competing phases and elements may have used any of our builds. Put on one zero, their energies agreed within 0.13 meV per atom in nine of ten, but about one magnetic run in fifty ended in another state."}, "notes": ["A learned potential took the relaxation's first steps, and DFT finished it. No distortion of lower symmetry was looked for, except any that an order of spins or orbitals brings, so the crystal may be unstable against one.", "The values with spin–orbit coupling rest on a further run, with no atom moved. All the others leave it out.", "The hull is built from a list of measured and predicted phases of these elements, in the same method. Most of those were relaxed by a learned potential and then loosely by DFT, which in a few left the potential's cell as it was.", "In our tests the cohesive energies of 22 transition metals missed by 0.4 eV per atom on average, and a compound carries its elements' errors in proportion.", "The states at the Fermi level are averaged over about 0.1 eV.", "A label such as Ge1 counts that element's sites, in the structure's order.", "The formation energy is relative to fcc Rh, fcc Ir and diamond Ge.", "Our list of phases has no other structure of this formula, so none was compared."], "structure": {"cell": {"a": 12.322, "b": 3.447, "c": 6.276, "beta": 114.56}, "sites": [["Rh", "4i", 0.2551, 0, 0.3066], ["Ir", "2a", 0, 0, 0], ["Ge", "4i", 0.1573, 0, 0.8517], ["Ge", "4i", 0.4012, 0, 0.6997]], "relaxed_in": "r²SCAN", "before_relaxation": {"source": "a calculated one from the Alexandria database", "space_group": "C2/m", "cell": {"a": 12.431, "b": 3.461, "c": 6.357, "beta": 114.57}, "sites": [["Rh", "4i", 0.255, 0, 0.3064], ["Ir", "2a", 0, 0, 0], ["Ge", "4i", 0.1567, 0, 0.8517], ["Ge", "4i", 0.4021, 0, 0.6986]]}}, "values": {"formation_energy_eV_per_atom": -0.38, "energy_above_hull_meV_per_atom": 53, "cohesive_energy_eV_per_atom": 5.17, "band_gap_eV": 0.0, "states_at_fermi_level_per_eV_per_atom": 0.34, "unenhanced_sommerfeld_coefficient_mJ_per_K2_per_mol_of_atoms": 0.81, "density_g_per_cm3": 9.43, "volume_Å3_per_atom": 17.32, "magnetic_order": "none", "formation_energy_with_spin_orbit_eV_per_atom": -0.374, "band_gap_with_spin_orbit_eV": 0.0, "states_at_fermi_level_with_spin_orbit_per_eV_per_atom": 0.35, "dimensions_of_bonding": 3, "is_polar": false, "nearest_neighbours_Å": {"Rh–Ge": 2.37, "Ir–Ge": 2.47}, "neighbours": {"Rh": "6 Ge at 2.37 to 2.60 Å, 1 Ir at 2.92 Å and 2 Rh at 3.02 Å", "Ir": "6 Ge at 2.47 Å and 2 Rh at 2.92 Å", "Ge1": "3 Rh (2 at 2.45 and 1 at 2.60 Å), 1 Ir at 2.47 Å and 2 Ge at 2.85 Å", "Ge2": "3 Rh (1 at 2.37 and 2 at 2.57 Å) and 2 Ir at 2.47 Å"}, "shortest_distances_of_other_pairs_Å": {"Ir–Ir": 3.45}, "lowest_mixture_of_other_formulas": [{"formula": "RhGe", "space_group": "Pnma", "share_of_atoms": 0.571, "formation_energy_eV_per_atom": -0.558, "structure_is_from": "the Materials Project"}, {"formula": "Ir4Ge5", "space_group": "P-4c2", "share_of_atoms": 0.321, "formation_energy_eV_per_atom": -0.355, "structure_is_from": "the Materials Project"}, {"formula": "Ge", "share_of_atoms": 0.107}], "energy_above_that_mixture_meV_per_atom": 53}, "notes_on_the_results": {"notes": ["No lower state came from starting with parallel spins."]}, "run_times": {"relaxation_and_ground_state": ["The learned potential PET-MAD, first guess at the structure, which DFT may not use (7 atoms): 11 s on 4 vCPUs (AMD EPYC).", "r²SCAN single point, 4 runs (7 atoms): from 10 s (80 k-points, spin-polarised) to 19 s (288 k-points, spin-polarised, light settings) on 4 vCPUs (AMD EPYC), summing to 57 s.", "r²SCAN single point (7 atoms, 768 k-points): 12 s on 16 vCPUs (AMD EPYC).", "r²SCAN relaxation, 2 runs (7 atoms): 14 s (324 k-points, 8 steps) and 18 s (768 k-points, 6 steps) on 16 vCPUs (AMD EPYC).", "r²SCAN single point with band energies (7 atoms, 384 k-points, bands at 501 k-points): 15 s on 16 vCPUs (AMD EPYC).", "r²SCAN single point with density of states (7 atoms, 225 k-points, 1,800-point k-mesh for the density of states): 8 s on 16 vCPUs (AMD EPYC).", "r²SCAN+SOC single point with density of states (7 atoms, 225 k-points, 1,800-point k-mesh for the density of states): 43 s on 16 vCPUs (AMD EPYC).", "Together these used 34 vCPU-minutes."]}}